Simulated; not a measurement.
{"formula": "Ba4InGe", "space_group": "P-1", "property": "Bader charges", "method": {"name": "r²SCAN, with Bader's analysis of the density", "program": "our DFT code", "known_error": "In our tests on over 100 crystals, our DFT code's and VASP's mean charges of an element differed by 0.01 e in the median, and by about 0.3 e at most, in perchlorates, where our DFT code's match a calculation with all the electrons."}, "notes": ["A Bader charge is not an oxidation state: in a salt it's usually smaller, and in an alloy it also counts how the atoms share the space.", "Our own script averages the atoms' charges, and gives any maximum of the density on a bond between two like atoms of a non-metal or metalloid to those atoms."], "caution": "Some of these results are doubtful; see the notes after them.", "values": {"mean_charges_e": null}, "structure": {"cell": {"a": 7.032, "b": 8.862, "c": 9.656, "alpha": 113.39, "beta": 102.43, "gamma": 96.9}, "sites": [["Ba", "2i", 0.0315, 0.2737, 0.4607], ["Ba", "2i", 0.0961, 0.2176, 0.8553], ["Ba", "2i", 0.3951, 0.6143, 0.2623], ["Ba", "2i", 0.438, 0.0802, 0.2109], ["In", "2i", 0.2087, 0.6422, 0.8698], ["Ge", "2i", 0.3077, 0.9957, 0.4935]], "relaxed_in": "r²SCAN", "starting_structure": "a calculated one from the Alexandria database"}, "ground_state": {"method": "r²SCAN", "program": "our DFT code", "energy_above_hull_meV_per_atom": 52, "magnetic_order": "ferrimagnetic"}, "notes_on_the_results": {"notes": ["A run for this analysis departs from the ground state's: a moment differs by 0.17 μB. So one of the two isn't converged, or they are in different states. For that reason its figures, which follow, don't count as the crystal's values.", "Bader charges, in e, as each element's mean: Ba +0.99, In −2.32 and Ge −1.64.", "The atoms' regions have mean volumes, in Å³, of: Ba 37.3, In 73.3 and Ge 40.2.", "The remaining notes are on the crystal's structure and ground state.", "The crystal's relaxation began in space group C2/c with 12 atoms in the primitive cell, and didn't keep that symmetry.", "DFT often gives a metal weak moments that the real one lacks, so this one's may not be real."]}, "run_times": {"this_property": ["Our DFT code, r²SCAN single point with Bader charges, 2 runs (24 atoms, 96 k-points, spin-polarised): 11 to 14 min each on 16 vCPUs (AMD EPYC)."]}}